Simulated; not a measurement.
{"material": "amorphous P₀.₈Al₀.₂O₁.₆₇N₀.₄₂ on GaN", "family": "amorphous insulators on GaN and silicon carbide", "design": {"channel": "GaN", "host": "P", "guest": "Al", "share": 0.2, "nitrogen": 0.2}, "what": "one periodic stack of amorphous P₀.₈Al₀.₂O₁.₆₇N₀.₄₂ and GaN(0001), with two interfaces", "formula": "Al8Ga120H18N138O74P32", "method": "Quenched from the melt with the learned potential PET-MAD, and partly relaxed in r²SCAN with the channel's inner planes held. The barriers use this stack's line-up, HSE06 edges for the channel, and dielectric-dependent PBE0 edges for the vibrating glass. The channel is two mirrored halves, whose backs are capped with hydrogen and face each other across a gap.", "check_against_measurements": {"summary": "Barriers for holes were compared with 18 photoemission values from three groups, mostly of simple oxides on GaN. A change of insulator within one group's values was 0.63 eV off, against 1.03 eV for predicting no change, but among the metal oxides alone it was hardly better than predicting no change. Barriers for electrons failed the same check (1.6 eV off, no better than no change), and oxynitrides, the interface's own dipole and the other properties are unchecked.", "properties": {"barrier for holes": {"bar": "missed, with an error in a change of 0.63 eV, where 0.5 was allowed and predicting no change gives 1.03", "least_change_taken_as_resolved": "0.65 eV"}}, "failed": {"barrier for electrons": "an error in a change of 1.63 eV, against a bar of 0.50 and 1.60 for predicting no change"}}, "known_limit": "Against 12 measured cases on GaN and SiC, ten of this method's conduction edges were within about 0.8 eV, as often high as low. MgO's was about 3 eV too low, and that of an oxide of Al and Ti 1.5 eV too high. So a change in the barrier for electrons between insulators was no better than predicting none.", "caveats": ["By our own rule, a cell is partly crystallised if its cations' strongest Bragg peak is over half a perfect crystal's. Glassy ones have 0.15 to 0.4 of it, and some lie between.", "The hybrid's gaps of these glasses can miss those of real films by about 2 eV either way. Silica's is 9.9 eV against a measured 8.9 (Afanas'ev and Stesmans, 2000), and MgO's barriers on GaN are 2.3 eV for holes and 0.1 for electrons, against a measured 1.2 and 2.8 (Supardan and colleagues, 2019)."], "quench_ps": 14.1, "partly_crystallised": false, "strongest_bragg_peak_of_the_cations": 0.208, "barriers_ev": {"electrons": null, "holes": null}, "r2scan_gap_at_one_k_point_ev": 0.01, "largest_force_left_ev_angstrom": 0.145, "structure_from_learned_potential": {"lattice_angstrom": [[9.567, 5.524, 0.0], [-9.567, 5.524, 0.0], [0.0, 0.0, 49.335]], "sites_fractional": [["Ga", 0.9984, 0.497, 0.5689], ["Ga", 0.161, 0.8342, 0.5701], ["Ga", 0.999, 0.9998, 0.5686], ["Ga", 0.1748, 0.3401, 0.5685], ["Ga", 0.3369, 0.6697, 0.5676], ["Ga", 0.3344, 0.168, 0.569], ["Ga", 0.5044, 0.5066, 0.566], ["Ga", 0.6689, 0.8352, 0.5695], ["Ga", 0.5019, 0.0024, 0.5679], ["Ga", 0.6706, 0.3351, 0.5646], ["Ga", 0.8271, 0.666, 0.5669], ["Ga", 0.8429, 0.1709, 0.5683], ["N", 0.1655, 0.6685, 0.5577], ["N", 0.3313, 0.999, 0.5565], ["N", 0.169, 0.1694, 0.5565], ["N", 0.3373, 0.504, 0.554], ["N", 0.5023, 0.8371, 0.5557], ["N", 0.5029, 0.3359, 0.5562], ["N", 0.6657, 0.6694, 0.5531], ["N", 0.8356, 0.003, 0.5557], ["N", 0.672, 0.1691, 0.5558], ["N", 0.8352, 0.5019, 0.555], ["N", 0.9962, 0.8318, 0.5554], ["N", 0.0084, 0.338, 0.555], ["Ga", 0.1664, 0.6671, 0.5168], ["Ga", 0.3326, 0.9993, 0.5164], ["Ga", 0.1667, 0.1672, 0.5164], ["Ga", 0.3334, 0.5003, 0.5152], ["Ga", 0.501, 0.8334, 0.5161], ["Ga", 0.4997, 0.3337, 0.5155], ["Ga", 0.6666, 0.6675, 0.5148], ["Ga", 0.8334, 0.9998, 0.5162], ["Ga", 0.6676, 0.1661, 0.5156], ["Ga", 0.8344, 0.5011, 0.5153], ["Ga", 0.9997, 0.8334, 0.516], ["Ga", 0.0016, 0.3341, 0.5159], ["N", 0.0, 0.5, 0.5031], ["N", 0.1667, 0.8333, 0.5031], ["N", 0.0, 0.0, 0.5031], ["N", 0.1667, 0.3333, 0.5031], ["N", 0.3333, 0.6667, 0.5031], ["N", 0.3333, 0.1667, 0.5031], ["N", 0.5, 0.5, 0.5031], ["N", 0.6667, 0.8333, 0.5031], ["N", 0.5, 0.0, 0.5031], ["N", 0.6667, 0.3333, 0.5031], ["N", 0.8333, 0.6667, 0.5031], ["N", 0.8333, 0.1667, 0.5031], ["Ga", 0.0, 0.5, 0.4634], ["Ga", 0.1667, 0.8333, 0.4634], ["Ga", 0.0, 0.0, 0.4634], ["Ga", 0.1667, 0.3333, 0.4634], ["Ga", 0.3333, 0.6667, 0.4634], ["Ga", 0.3333, 0.1667, 0.4634], ["Ga", 0.5, 0.5, 0.4634], ["Ga", 0.6667, 0.8333, 0.4634], ["Ga", 0.5, 0.0, 0.4634], ["Ga", 0.6667, 0.3333, 0.4634], ["Ga", 0.8333, 0.6667, 0.4634], ["Ga", 0.8333, 0.1667, 0.4634], ["N", 0.1667, 0.6667, 0.4504], ["N", 0.3333, 1.0, 0.4504], ["N", 0.1667, 0.1667, 0.4504], ["N", 0.3333, 0.5, 0.4504], ["N", 0.5, 0.8333, 0.4504], ["N", 0.5, 0.3333, 0.4504], ["N", 0.6667, 0.6667, 0.4504], ["N", 0.8333, 1.0, 0.4504], ["N", 0.6667, 0.1667, 0.4504], ["N", 0.8333, 0.5, 0.4504], ["N", 0.0, 0.8333, 0.4504], ["N", 1.0, 0.3333, 0.4504], ["Ga", 0.1667, 0.6667, 0.4108], ["Ga", 0.3333, 1.0, 0.4108], ["Ga", 0.1667, 0.1667, 0.4108], ["Ga", 0.3333, 0.5, 0.4108], ["Ga", 0.5, 0.8333, 0.4108], ["Ga", 0.5, 0.3333, 0.4108], ["Ga", 0.6667, 0.6667, 0.4108], ["Ga", 0.8333, 1.0, 0.4108], ["Ga", 0.6667, 0.1667, 0.4108], ["Ga", 0.8333, 0.5, 0.4108], ["Ga", 0.0, 0.8333, 0.4108], ["Ga", 1.0, 0.3333, 0.4108], ["N", 0.0, 0.5, 0.3978], ["N", 0.1667, 0.8333, 0.3978], ["N", 0.0, 0.0, 0.3978], ["N", 0.1667, 0.3333, 0.3978], ["N", 0.3333, 0.6667, 0.3978], ["N", 0.3333, 0.1667, 0.3978], ["N", 0.5, 0.5, 0.3978], ["N", 0.6667, 0.8333, 0.3978], ["N", 0.5, 0.0, 0.3978], ["N", 0.6667, 0.3333, 0.3978], ["N", 0.8333, 0.6667, 0.3978], ["N", 0.8333, 0.1667, 0.3978], ["Ga", 0.0, 0.5, 0.3581], ["Ga", 0.1667, 0.8333, 0.3581], ["Ga", 0.0, 0.0, 0.3581], ["Ga", 0.1667, 0.3333, 0.3581], ["Ga", 0.3333, 0.6667, 0.3581], ["Ga", 0.3333, 0.1667, 0.3581], ["Ga", 0.5, 0.5, 0.3581], ["Ga", 0.6667, 0.8333, 0.3581], ["Ga", 0.5, 0.0, 0.3581], ["Ga", 0.6667, 0.3333, 0.3581], ["Ga", 0.8333, 0.6667, 0.3581], ["Ga", 0.8333, 0.1667, 0.3581], ["N", 0.1667, 0.6667, 0.3452], ["N", 0.3333, 1.0, 0.3452], ["N", 0.1667, 0.1667, 0.3452], ["N", 0.3333, 0.5, 0.3452], ["N", 0.5, 0.8333, 0.3452], ["N", 0.5, 0.3333, 0.3452], ["N", 0.6667, 0.6667, 0.3452], ["N", 0.8333, 1.0, 0.3452], ["N", 0.6667, 0.1667, 0.3452], ["N", 0.8333, 0.5, 0.3452], ["N", 0.0, 0.8333, 0.3452], ["N", 1.0, 0.3333, 0.3452], ["H", 0.3333, 1.0, 0.3245], ["H", 0.1667, 0.1667, 0.3245], ["H", 0.3333, 0.5, 0.3245], ["H", 0.5, 0.8333, 0.3245], ["H", 0.6667, 0.6667, 0.3245], ["H", 0.6667, 0.1667, 0.3245], ["H", 0.8333, 0.5, 0.3245], ["H", 0.0, 0.8333, 0.3245], ["H", 1.0, 0.3333, 0.3245], ["Ga", 0.9974, 0.5042, 0.9997], ["Ga", 0.1624, 0.838, 0.0011], ["Ga", 0.9964, 0.9987, 0.0024], ["Ga", 0.1626, 0.3306, 0.006], ["Ga", 0.331, 0.6666, 0.0059], ["Ga", 0.3331, 0.1692, 0.9985], ["Ga", 0.5049, 0.4989, 0.9971], ["Ga", 0.6711, 0.8342, 0.0002], ["Ga", 0.4903, 0.9944, 0.9975], ["Ga", 0.6629, 0.3341, 0.9975], ["Ga", 0.833, 0.6662, 0.9995], ["Ga", 0.8286, 0.1622, 0.9996], ["N", 0.166, 0.6703, 0.0135], ["N", 0.3327, 0.0016, 0.0129], ["N", 0.165, 0.1668, 0.014], ["N", 0.3325, 0.4992, 0.0119], ["N", 0.4998, 0.8331, 0.012], ["N", 0.4967, 0.3324, 0.0131], ["N", 0.6657, 0.6666, 0.0129], ["N", 0.8307, 0.0011, 0.0152], ["N", 0.6597, 0.1614, 0.0106], ["N", 0.8318, 0.4974, 0.0132], ["N", 0.9992, 0.8351, 0.0145], ["N", 0.9961, 0.3341, 0.0122], ["Ga", 0.165, 0.6673, 0.0534], ["Ga", 0.3341, 0.001, 0.0522], ["Ga", 0.1672, 0.165, 0.0534], ["Ga", 0.3356, 0.4998, 0.0533], ["Ga", 0.5025, 0.836, 0.0527], ["Ga", 0.4999, 0.3331, 0.0519], ["Ga", 0.667, 0.6665, 0.0521], ["Ga", 0.833, 0.0002, 0.0534], ["Ga", 0.6651, 0.1665, 0.0512], ["Ga", 0.8321, 0.4993, 0.0522], ["Ga", 0.9993, 0.8329, 0.0532], ["Ga", 0.9975, 0.3331, 0.0529], ["N", 0.0, 0.5, 0.0656], ["N", 0.1667, 0.8333, 0.0656], ["N", 0.0, 0.0, 0.0656], ["N", 0.1667, 0.3333, 0.0656], ["N", 0.3333, 0.6667, 0.0656], ["N", 0.3333, 0.1667, 0.0656], ["N", 0.5, 0.5, 0.0656], ["N", 0.6667, 0.8333, 0.0656], ["N", 0.5, 0.0, 0.0656], ["N", 0.6667, 0.3333, 0.0656], ["N", 0.8333, 0.6667, 0.0656], ["N", 0.8333, 0.1667, 0.0656], ["Ga", 0.0, 0.5, 0.1053], ["Ga", 0.1667, 0.8333, 0.1053], ["Ga", 0.0, 0.0, 0.1053], ["Ga", 0.1667, 0.3333, 0.1053], ["Ga", 0.3333, 0.6667, 0.1053], ["Ga", 0.3333, 0.1667, 0.1053], ["Ga", 0.5, 0.5, 0.1053], ["Ga", 0.6667, 0.8333, 0.1053], ["Ga", 0.5, 0.0, 0.1053], ["Ga", 0.6667, 0.3333, 0.1053], ["Ga", 0.8333, 0.6667, 0.1053], ["Ga", 0.8333, 0.1667, 0.1053], ["N", 0.1667, 0.6667, 0.1183], ["N", 0.3333, 1.0, 0.1183], ["N", 0.1667, 0.1667, 0.1183], ["N", 0.3333, 0.5, 0.1183], ["N", 0.5, 0.8333, 0.1183], ["N", 0.5, 0.3333, 0.1183], ["N", 0.6667, 0.6667, 0.1183], ["N", 0.8333, 1.0, 0.1183], ["N", 0.6667, 0.1667, 0.1183], ["N", 0.8333, 0.5, 0.1183], ["N", 0.0, 0.8333, 0.1183], ["N", 1.0, 0.3333, 0.1183], ["Ga", 0.1667, 0.6667, 0.1579], ["Ga", 0.3333, 1.0, 0.1579], ["Ga", 0.1667, 0.1667, 0.1579], ["Ga", 0.3333, 0.5, 0.1579], ["Ga", 0.5, 0.8333, 0.1579], ["Ga", 0.5, 0.3333, 0.1579], ["Ga", 0.6667, 0.6667, 0.1579], ["Ga", 0.8333, 1.0, 0.1579], ["Ga", 0.6667, 0.1667, 0.1579], ["Ga", 0.8333, 0.5, 0.1579], ["Ga", 0.0, 0.8333, 0.1579], ["Ga", 1.0, 0.3333, 0.1579], ["N", 0.0, 0.5, 0.1709], ["N", 0.1667, 0.8333, 0.1709], ["N", 0.0, 0.0, 0.1709], ["N", 0.1667, 0.3333, 0.1709], ["N", 0.3333, 0.6667, 0.1709], ["N", 0.3333, 0.1667, 0.1709], ["N", 0.5, 0.5, 0.1709], ["N", 0.6667, 0.8333, 0.1709], ["N", 0.5, 0.0, 0.1709], ["N", 0.6667, 0.3333, 0.1709], ["N", 0.8333, 0.6667, 0.1709], ["N", 0.8333, 0.1667, 0.1709], ["Ga", 0.0, 0.5, 0.2106], ["Ga", 0.1667, 0.8333, 0.2106], ["Ga", 0.0, 0.0, 0.2106], ["Ga", 0.1667, 0.3333, 0.2106], ["Ga", 0.3333, 0.6667, 0.2106], ["Ga", 0.3333, 0.1667, 0.2106], ["Ga", 0.5, 0.5, 0.2106], ["Ga", 0.6667, 0.8333, 0.2106], ["Ga", 0.5, 0.0, 0.2106], ["Ga", 0.6667, 0.3333, 0.2106], ["Ga", 0.8333, 0.6667, 0.2106], ["Ga", 0.8333, 0.1667, 0.2106], ["N", 0.1667, 0.6667, 0.2235], ["N", 0.3333, 1.0, 0.2235], ["N", 0.1667, 0.1667, 0.2235], ["N", 0.3333, 0.5, 0.2235], ["N", 0.5, 0.8333, 0.2235], ["N", 0.5, 0.3333, 0.2235], ["N", 0.6667, 0.6667, 0.2235], ["N", 0.8333, 1.0, 0.2235], ["N", 0.6667, 0.1667, 0.2235], ["N", 0.8333, 0.5, 0.2235], ["N", 0.0, 0.8333, 0.2235], ["N", 1.0, 0.3333, 0.2235], ["H", 0.3333, 1.0, 0.2442], ["H", 0.1667, 0.1667, 0.2442], ["H", 0.3333, 0.5, 0.2442], ["H", 0.5, 0.8333, 0.2442], ["H", 0.6667, 0.6667, 0.2442], ["H", 0.6667, 0.1667, 0.2442], ["H", 0.8333, 0.5, 0.2442], ["H", 0.0, 0.8333, 0.2442], ["H", 1.0, 0.3333, 0.2442], ["P", 0.0099, 0.6655, 0.6955], ["P", 0.1892, 0.5114, 0.7647], ["Al", 0.1927, 0.6611, 0.8102], ["N", 0.3543, 0.5018, 0.8716], ["N", 0.6249, 0.0444, 0.654], ["O", 0.7582, 0.6132, 0.6018], ["O", 0.0361, 0.8164, 0.7074], ["O", 0.7273, 0.328, 0.7357], ["O", 0.9331, 0.5588, 0.7175], ["O", 0.8393, 0.1401, 0.9626], ["N", 0.5301, 0.3974, 0.8666], ["N", 0.689, 0.8145, 0.6056], ["N", 0.6899, 0.66, 0.648], ["Al", 0.588, 0.4269, 0.9416], ["P", 0.2642, 0.4308, 0.7151], ["Al", 0.7197, 0.5421, 0.8524], ["P", 0.9734, 0.8492, 0.8609], ["O", 0.8859, 0.1976, 0.8087], ["O", 0.0283, 0.0012, 0.6053], ["O", 0.3978, 0.9558, 0.6885], ["P", 0.4847, 0.2676, 0.8871], ["N", 0.4794, 0.1431, 0.6466], ["P", 0.6008, 0.2028, 0.7249], ["O", 0.427, 0.9289, 0.9606], ["P", 0.8389, 0.0052, 0.9533], ["O", 0.9873, 0.6215, 0.9237], ["O", 0.8623, 0.5395, 0.7723], ["O", 0.7041, 0.2536, 0.6159], ["P", 0.6095, 0.9963, 0.7634], ["O", 0.7957, 0.438, 0.8614], ["N", 0.1848, 0.4787, 0.7346], ["O", 0.9464, 0.8956, 0.8321], ["N", 0.5973, 0.2183, 0.8841], ["O", 0.516, 0.0094, 0.6049], ["P", 0.6791, 0.6804, 0.6163], ["P", 0.3485, 0.1645, 0.6358], ["P", 0.2967, 0.5939, 0.859], ["O", 0.2379, 0.3824, 0.6048], ["O", 0.9881, 0.7749, 0.7929], ["O", 0.9417, 0.4509, 0.6043], ["O", 0.7762, 0.5743, 0.8167], ["P", 0.5155, 0.0621, 0.6733], ["N", 0.8775, 0.6892, 0.9646], ["O", 0.1201, 0.064, 0.9163], ["O", 0.495, 0.3934, 0.6937], ["O", 0.8896, 0.1997, 0.6045], ["P", 0.0041, 0.2518, 0.7891], ["O", 0.2916, 0.1478, 0.9637], ["O", 0.3714, 0.3003, 0.6473], ["O", 0.3447, 0.3627, 0.7348], ["O", 0.8787, 0.63, 0.674], ["Al", 0.7888, 0.5208, 0.7396], ["P", 0.7062, 0.2775, 0.8592], ["O", 0.2081, 0.6496, 0.7743], ["N", 0.4565, 0.297, 0.9178], ["O", 0.5817, 0.9656, 0.8292], ["N", 0.2039, 0.0347, 0.6433], ["O", 0.3, 0.484, 0.7807], ["O", 0.7875, 0.2003, 0.8555], ["O", 0.6581, 0.1119, 0.7841], ["O", 0.9493, 0.9518, 0.8789], ["O", 0.096, 0.4642, 0.9179], ["P", 0.2751, 0.4322, 0.8119], ["O", 0.9421, 0.8098, 0.9174], ["O", 0.3663, 0.5312, 0.6465], ["N", 0.9427, 0.9682, 0.7307], ["O", 0.9577, 0.8329, 0.6433], ["O", 0.3449, 0.6454, 0.6047], ["O", 0.1217, 0.8346, 0.607], ["P", 0.9659, 0.9611, 0.9115], ["P", 0.5864, 0.1073, 0.6288], ["O", 0.6337, 0.2452, 0.8301], ["O", 0.5684, 0.0623, 0.7372], ["O", 0.4094, 0.9376, 0.8657], ["P", 0.4808, 0.3711, 0.7239], ["O", 0.9688, 0.0075, 0.9663], ["O", 0.3806, 0.1857, 0.6049], ["O", 0.2956, 0.9562, 0.92], ["O", 0.8678, 0.7011, 0.8656], ["N", 0.8533, 0.9939, 0.9217], ["N", 0.999, 0.1737, 0.7627], ["O", 0.2446, 0.7152, 0.935], ["N", 0.8714, 0.9229, 0.7841], ["O", 0.3181, 0.8292, 0.821], ["O", 0.8341, 0.821, 0.6876], ["O", 0.5017, 0.535, 0.6056], ["O", 0.1354, 0.0268, 0.8002], ["P", 0.3007, 0.0705, 0.7935], ["O", 0.6167, 0.1932, 0.6939], ["P", 0.9786, 0.9063, 0.8007], ["O", 0.1368, 0.2823, 0.8074], ["O", 0.742, 0.9945, 0.75], ["P", 0.0867, 0.9314, 0.6242], ["Al", 0.71, 0.1409, 0.8203], ["O", 0.4663, 0.219, 0.7293], ["P", 0.4408, 0.8737, 0.8413], ["N", 0.1935, 0.324, 0.6906], ["Al", 0.2937, 0.1472, 0.9293], ["P", 0.8744, 0.6642, 0.9346], ["P", 0.463, 0.4836, 0.8528], ["P", 0.9003, 0.6077, 0.7997], ["O", 0.1226, 0.8805, 0.8644], ["O", 0.4975, 0.8553, 0.7689], ["O", 0.0552, 0.53, 0.9646], ["O", 0.8114, 0.6971, 0.733], ["P", 0.2876, 0.8659, 0.9454], ["O", 0.3342, 0.1383, 0.8798], ["O", 0.9129, 0.3286, 0.6498], ["O", 0.4427, 0.7414, 0.851], ["N", 0.2359, 0.5374, 0.8272], ["O", 0.7006, 0.8779, 0.9639], ["O", 0.6572, 0.3465, 0.962], ["P", 0.8341, 0.7329, 0.6623], ["Al", 0.2863, 0.9627, 0.8818], ["P", 0.8782, 0.3139, 0.6212], ["O", 0.5107, 0.5023, 0.9614], ["O", 0.3849, 0.5496, 0.6993], ["P", 0.3531, 0.5217, 0.6165], ["O", 0.7354, 0.5611, 0.9214], ["N", 0.3903, 0.4097, 0.8239], ["P", 0.8928, 0.0141, 0.7568], ["O", 0.0132, 0.5946, 0.8146], ["O", 0.6056, 0.6158, 0.8469], ["O", 0.3033, 0.9963, 0.7694], ["O", 0.1704, 0.8517, 0.9636], ["O", 0.6041, 0.471, 0.7405], ["Al", 0.3684, 0.4149, 0.6721], ["O", 0.2028, 0.6363, 0.8717], ["P", 0.9047, 0.828, 0.7173], ["O", 0.1312, 0.6784, 0.6819], ["O", 0.0445, 0.4055, 0.7798], ["P", 0.0865, 0.5668, 0.9344]]}, "structure_after_r2scan": {"lattice_angstrom": [[9.567, 5.524, 0.0], [-9.567, 5.524, 0.0], [0.0, 0.0, 49.335]], "sites_fractional": [["Ga", 0.9987, 0.4963, 0.5684], ["Ga", 0.16, 0.8311, 0.5701], ["Ga", 0.9995, 0.9969, 0.5691], ["Ga", 0.1741, 0.3375, 0.5685], ["Ga", 0.3365, 0.6666, 0.5682], ["Ga", 0.3338, 0.1654, 0.5691], ["Ga", 0.5039, 0.5033, 0.5666], ["Ga", 0.669, 0.8318, 0.5704], ["Ga", 0.5009, 0.0, 0.5669], ["Ga", 0.6706, 0.3304, 0.5682], ["Ga", 0.826, 0.6622, 0.5672], ["Ga", 0.8417, 0.1688, 0.5684], ["N", 0.1664, 0.6668, 0.5575], ["N", 0.3296, 0.9964, 0.5562], ["N", 0.1684, 0.1669, 0.5565], ["N", 0.3373, 0.5016, 0.5541], ["N", 0.5021, 0.8337, 0.5559], ["N", 0.504, 0.3331, 0.5568], ["N", 0.6649, 0.6665, 0.5533], ["N", 0.8357, 0.0007, 0.5563], ["N", 0.6718, 0.1672, 0.5554], ["N", 0.8326, 0.4974, 0.5554], ["N", 0.9952, 0.8289, 0.5554], ["N", 0.0078, 0.3358, 0.5551], ["Ga", 0.1667, 0.6671, 0.5168], ["Ga", 0.332, 0.999, 0.5164], ["Ga", 0.1666, 0.1669, 0.5166], ["Ga", 0.3336, 0.5002, 0.5154], ["Ga", 0.501, 0.8328, 0.5164], ["Ga", 0.5008, 0.3336, 0.5163], ["Ga", 0.6664, 0.6672, 0.5152], ["Ga", 0.8334, 0.9996, 0.5166], ["Ga", 0.6679, 0.167, 0.5158], ["Ga", 0.8331, 0.4998, 0.5159], ["Ga", 0.9992, 0.8329, 0.5161], ["Ga", 0.0015, 0.3337, 0.516], ["N", 0.0, 0.5, 0.5031], ["N", 0.1667, 0.8333, 0.5031], ["N", 0.0, 0.0, 0.5031], ["N", 0.1667, 0.3333, 0.5031], ["N", 0.3333, 0.6667, 0.5031], ["N", 0.3333, 0.1667, 0.5031], ["N", 0.5, 0.5, 0.5031], ["N", 0.6667, 0.8333, 0.5031], ["N", 0.5, 0.0, 0.5031], ["N", 0.6667, 0.3333, 0.5031], ["N", 0.8333, 0.6667, 0.5031], ["N", 0.8333, 0.1667, 0.5031], ["Ga", 0.0, 0.5, 0.4634], ["Ga", 0.1667, 0.8333, 0.4634], ["Ga", 0.0, 0.0, 0.4634], ["Ga", 0.1667, 0.3333, 0.4634], ["Ga", 0.3333, 0.6667, 0.4634], ["Ga", 0.3333, 0.1667, 0.4634], ["Ga", 0.5, 0.5, 0.4634], ["Ga", 0.6667, 0.8333, 0.4634], ["Ga", 0.5, 0.0, 0.4634], ["Ga", 0.6667, 0.3333, 0.4634], ["Ga", 0.8333, 0.6667, 0.4634], ["Ga", 0.8333, 0.1667, 0.4634], ["N", 0.1667, 0.6667, 0.4504], ["N", 0.3333, 1.0, 0.4504], ["N", 0.1667, 0.1667, 0.4504], ["N", 0.3333, 0.5, 0.4504], ["N", 0.5, 0.8333, 0.4504], ["N", 0.5, 0.3333, 0.4504], ["N", 0.6667, 0.6667, 0.4504], ["N", 0.8333, 1.0, 0.4504], ["N", 0.6667, 0.1667, 0.4504], ["N", 0.8333, 0.5, 0.4504], ["N", 0.0, 0.8333, 0.4504], ["N", 1.0, 0.3333, 0.4504], ["Ga", 0.1667, 0.6667, 0.4108], ["Ga", 0.3333, 1.0, 0.4108], ["Ga", 0.1667, 0.1667, 0.4108], ["Ga", 0.3333, 0.5, 0.4108], ["Ga", 0.5, 0.8333, 0.4108], ["Ga", 0.5, 0.3333, 0.4108], ["Ga", 0.6667, 0.6667, 0.4108], ["Ga", 0.8333, 1.0, 0.4108], ["Ga", 0.6667, 0.1667, 0.4108], ["Ga", 0.8333, 0.5, 0.4108], ["Ga", 0.0, 0.8333, 0.4108], ["Ga", 1.0, 0.3333, 0.4108], ["N", 0.0, 0.5, 0.3978], ["N", 0.1667, 0.8333, 0.3978], ["N", 0.0, 0.0, 0.3978], ["N", 0.1667, 0.3333, 0.3978], ["N", 0.3333, 0.6667, 0.3978], ["N", 0.3333, 0.1667, 0.3978], ["N", 0.5, 0.5, 0.3978], ["N", 0.6667, 0.8333, 0.3978], ["N", 0.5, 0.0, 0.3978], ["N", 0.6667, 0.3333, 0.3978], ["N", 0.8333, 0.6667, 0.3978], ["N", 0.8333, 0.1667, 0.3978], ["Ga", 0.0, 0.5, 0.3581], ["Ga", 0.1667, 0.8333, 0.3581], ["Ga", 0.0, 0.0, 0.3581], ["Ga", 0.1667, 0.3333, 0.3581], ["Ga", 0.3333, 0.6667, 0.3581], ["Ga", 0.3333, 0.1667, 0.3581], ["Ga", 0.5, 0.5, 0.3581], ["Ga", 0.6667, 0.8333, 0.3581], ["Ga", 0.5, 0.0, 0.3581], ["Ga", 0.6667, 0.3333, 0.3581], ["Ga", 0.8333, 0.6667, 0.3581], ["Ga", 0.8333, 0.1667, 0.3581], ["N", 0.1667, 0.6667, 0.3452], ["N", 0.3333, 1.0, 0.3452], ["N", 0.1667, 0.1667, 0.3452], ["N", 0.3333, 0.5, 0.3452], ["N", 0.5, 0.8333, 0.3452], ["N", 0.5, 0.3333, 0.3452], ["N", 0.6667, 0.6667, 0.3452], ["N", 0.8333, 1.0, 0.3452], ["N", 0.6667, 0.1667, 0.3452], ["N", 0.8333, 0.5, 0.3452], ["N", 0.0, 0.8333, 0.3452], ["N", 1.0, 0.3333, 0.3452], ["H", 0.3333, 1.0, 0.3245], ["H", 0.1667, 0.1667, 0.3245], ["H", 0.3333, 0.5, 0.3245], ["H", 0.5, 0.8333, 0.3245], ["H", 0.6667, 0.6667, 0.3245], ["H", 0.6667, 0.1667, 0.3245], ["H", 0.8333, 0.5, 0.3245], ["H", 0.0, 0.8333, 0.3245], ["H", 1.0, 0.3333, 0.3245], ["Ga", 0.9976, 0.5087, 0.9983], ["Ga", 0.1615, 0.8375, 0.0002], ["Ga", 0.9977, 0.0004, 0.003], ["Ga", 0.1629, 0.3325, 0.0049], ["Ga", 0.3292, 0.6661, 0.005], ["Ga", 0.3341, 0.1691, 0.9989], ["Ga", 0.5066, 0.4982, 0.9971], ["Ga", 0.6715, 0.8343, 0.0001], ["Ga", 0.4917, 0.995, 0.9979], ["Ga", 0.6645, 0.3334, 0.9981], ["Ga", 0.8343, 0.666, 0.9993], ["Ga", 0.8295, 0.1622, 0.9991], ["N", 0.1659, 0.6717, 0.0135], ["N", 0.3325, 0.0007, 0.0129], ["N", 0.1664, 0.1691, 0.0138], ["N", 0.3341, 0.5001, 0.0116], ["N", 0.5, 0.8321, 0.0119], ["N", 0.4982, 0.3324, 0.0133], ["N", 0.6678, 0.6673, 0.0126], ["N", 0.8311, 0.0015, 0.0151], ["N", 0.6613, 0.1605, 0.0109], ["N", 0.8322, 0.4964, 0.0136], ["N", 0.0001, 0.8362, 0.0144], ["N", 0.9959, 0.3355, 0.0116], ["Ga", 0.1647, 0.6675, 0.0531], ["Ga", 0.3337, 0.0005, 0.0521], ["Ga", 0.1674, 0.1658, 0.0532], ["Ga", 0.3356, 0.4999, 0.053], ["Ga", 0.5021, 0.8355, 0.0525], ["Ga", 0.5002, 0.3331, 0.052], ["Ga", 0.6676, 0.6665, 0.0519], ["Ga", 0.8329, 0.0004, 0.0533], ["Ga", 0.6654, 0.1662, 0.0512], ["Ga", 0.8325, 0.4991, 0.0522], ["Ga", 0.9996, 0.8328, 0.053], ["Ga", 0.9973, 0.3334, 0.0523], ["N", 0.0, 0.5, 0.0656], ["N", 0.1667, 0.8333, 0.0656], ["N", 0.0, 0.0, 0.0656], ["N", 0.1667, 0.3333, 0.0656], ["N", 0.3333, 0.6667, 0.0656], ["N", 0.3333, 0.1667, 0.0656], ["N", 0.5, 0.5, 0.0656], ["N", 0.6667, 0.8333, 0.0656], ["N", 0.5, 0.0, 0.0656], ["N", 0.6667, 0.3333, 0.0656], ["N", 0.8333, 0.6667, 0.0656], ["N", 0.8333, 0.1667, 0.0656], ["Ga", 0.0, 0.5, 0.1053], ["Ga", 0.1667, 0.8333, 0.1053], ["Ga", 0.0, 0.0, 0.1053], ["Ga", 0.1667, 0.3333, 0.1053], ["Ga", 0.3333, 0.6667, 0.1053], ["Ga", 0.3333, 0.1667, 0.1053], ["Ga", 0.5, 0.5, 0.1053], ["Ga", 0.6667, 0.8333, 0.1053], ["Ga", 0.5, 0.0, 0.1053], ["Ga", 0.6667, 0.3333, 0.1053], ["Ga", 0.8333, 0.6667, 0.1053], ["Ga", 0.8333, 0.1667, 0.1053], ["N", 0.1667, 0.6667, 0.1183], ["N", 0.3333, 1.0, 0.1183], ["N", 0.1667, 0.1667, 0.1183], ["N", 0.3333, 0.5, 0.1183], ["N", 0.5, 0.8333, 0.1183], ["N", 0.5, 0.3333, 0.1183], ["N", 0.6667, 0.6667, 0.1183], ["N", 0.8333, 1.0, 0.1183], ["N", 0.6667, 0.1667, 0.1183], ["N", 0.8333, 0.5, 0.1183], ["N", 0.0, 0.8333, 0.1183], ["N", 1.0, 0.3333, 0.1183], ["Ga", 0.1667, 0.6667, 0.1579], ["Ga", 0.3333, 1.0, 0.1579], ["Ga", 0.1667, 0.1667, 0.1579], ["Ga", 0.3333, 0.5, 0.1579], ["Ga", 0.5, 0.8333, 0.1579], ["Ga", 0.5, 0.3333, 0.1579], ["Ga", 0.6667, 0.6667, 0.1579], ["Ga", 0.8333, 1.0, 0.1579], ["Ga", 0.6667, 0.1667, 0.1579], ["Ga", 0.8333, 0.5, 0.1579], ["Ga", 0.0, 0.8333, 0.1579], ["Ga", 1.0, 0.3333, 0.1579], ["N", 0.0, 0.5, 0.1709], ["N", 0.1667, 0.8333, 0.1709], ["N", 0.0, 0.0, 0.1709], ["N", 0.1667, 0.3333, 0.1709], ["N", 0.3333, 0.6667, 0.1709], ["N", 0.3333, 0.1667, 0.1709], ["N", 0.5, 0.5, 0.1709], ["N", 0.6667, 0.8333, 0.1709], ["N", 0.5, 0.0, 0.1709], ["N", 0.6667, 0.3333, 0.1709], ["N", 0.8333, 0.6667, 0.1709], ["N", 0.8333, 0.1667, 0.1709], ["Ga", 0.0, 0.5, 0.2106], ["Ga", 0.1667, 0.8333, 0.2106], ["Ga", 0.0, 0.0, 0.2106], ["Ga", 0.1667, 0.3333, 0.2106], ["Ga", 0.3333, 0.6667, 0.2106], ["Ga", 0.3333, 0.1667, 0.2106], ["Ga", 0.5, 0.5, 0.2106], ["Ga", 0.6667, 0.8333, 0.2106], ["Ga", 0.5, 0.0, 0.2106], ["Ga", 0.6667, 0.3333, 0.2106], ["Ga", 0.8333, 0.6667, 0.2106], ["Ga", 0.8333, 0.1667, 0.2106], ["N", 0.1667, 0.6667, 0.2235], ["N", 0.3333, 1.0, 0.2235], ["N", 0.1667, 0.1667, 0.2235], ["N", 0.3333, 0.5, 0.2235], ["N", 0.5, 0.8333, 0.2235], ["N", 0.5, 0.3333, 0.2235], ["N", 0.6667, 0.6667, 0.2235], ["N", 0.8333, 1.0, 0.2235], ["N", 0.6667, 0.1667, 0.2235], ["N", 0.8333, 0.5, 0.2235], ["N", 0.0, 0.8333, 0.2235], ["N", 1.0, 0.3333, 0.2235], ["H", 0.3333, 1.0, 0.2442], ["H", 0.1667, 0.1667, 0.2442], ["H", 0.3333, 0.5, 0.2442], ["H", 0.5, 0.8333, 0.2442], ["H", 0.6667, 0.6667, 0.2442], ["H", 0.6667, 0.1667, 0.2442], ["H", 0.8333, 0.5, 0.2442], ["H", 0.0, 0.8333, 0.2442], ["H", 1.0, 0.3333, 0.2442], ["P", 0.0214, 0.6586, 0.6922], ["P", 0.2103, 0.5037, 0.7682], ["Al", 0.1988, 0.6472, 0.8134], ["N", 0.388, 0.517, 0.875], ["N", 0.639, 0.0559, 0.6506], ["O", 0.7553, 0.6079, 0.602], ["O", 0.0507, 0.8108, 0.7035], ["O", 0.7544, 0.3251, 0.7347], ["O", 0.9553, 0.5549, 0.7151], ["O", 0.8401, 0.1311, 0.9623], ["N", 0.5551, 0.401, 0.8685], ["N", 0.6869, 0.8094, 0.6065], ["N", 0.688, 0.6524, 0.6488], ["Al", 0.5992, 0.4231, 0.9421], ["P", 0.2876, 0.4299, 0.7173], ["Al", 0.7418, 0.5377, 0.8534], ["P", 0.9907, 0.8446, 0.8609], ["O", 0.9004, 0.1762, 0.8083], ["O", 0.0312, 0.9965, 0.6056], ["O", 0.4225, 0.953, 0.6876], ["P", 0.5018, 0.2649, 0.8872], ["N", 0.4812, 0.1425, 0.6464], ["P", 0.6272, 0.2015, 0.724], ["O", 0.4392, 0.9322, 0.9606], ["P", 0.8447, 0.9987, 0.9532], ["O", 0.0008, 0.6122, 0.9238], ["O", 0.8752, 0.5272, 0.7727], ["O", 0.6974, 0.2618, 0.6121], ["P", 0.641, 0.9996, 0.7625], ["O", 0.8156, 0.4299, 0.8628], ["N", 0.2174, 0.4816, 0.7379], ["O", 0.9602, 0.8903, 0.8324], ["N", 0.6124, 0.2117, 0.8836], ["O", 0.5127, 0.0115, 0.6037], ["P", 0.6787, 0.6756, 0.6172], ["P", 0.3438, 0.1542, 0.636], ["P", 0.3229, 0.6013, 0.8618], ["O", 0.2332, 0.3767, 0.6048], ["O", 0.0042, 0.757, 0.7963], ["O", 0.9463, 0.4572, 0.6041], ["O", 0.7845, 0.5569, 0.8173], ["P", 0.5333, 0.0653, 0.6721], ["N", 0.904, 0.6664, 0.9665], ["O", 0.1315, 0.0595, 0.9162], ["O", 0.4973, 0.3732, 0.6913], ["O", 0.8833, 0.2027, 0.6049], ["P", 0.0289, 0.2383, 0.7912], ["O", 0.3032, 0.1523, 0.9638], ["O", 0.3556, 0.2863, 0.6469], ["O", 0.3729, 0.3621, 0.7352], ["O", 0.8796, 0.6179, 0.6728], ["Al", 0.8168, 0.5178, 0.7387], ["P", 0.7251, 0.2716, 0.8587], ["O", 0.223, 0.6388, 0.7779], ["N", 0.4721, 0.2896, 0.918], ["O", 0.589, 0.9634, 0.8269], ["N", 0.2034, 0.019, 0.6437], ["O", 0.3191, 0.4764, 0.7847], ["O", 0.8014, 0.19, 0.8552], ["O", 0.6784, 0.115, 0.7829], ["O", 0.9577, 0.9386, 0.8797], ["O", 0.1198, 0.4644, 0.9186], ["P", 0.2912, 0.427, 0.8161], ["O", 0.9569, 0.8055, 0.9199], ["O", 0.3602, 0.5202, 0.647], ["N", 0.9672, 0.9672, 0.7295], ["O", 0.9527, 0.8256, 0.6432], ["O", 0.3411, 0.6386, 0.6051], ["O", 0.1139, 0.8221, 0.6068], ["P", 0.9773, 0.954, 0.9121], ["P", 0.5852, 0.1125, 0.6269], ["O", 0.6535, 0.244, 0.8301], ["O", 0.5972, 0.0608, 0.7356], ["O", 0.4289, 0.9413, 0.8652], ["P", 0.5029, 0.3654, 0.7218], ["O", 0.9746, 0.0025, 0.9666], ["O", 0.3748, 0.1759, 0.605], ["O", 0.3125, 0.9617, 0.9196], ["O", 0.8944, 0.694, 0.8658], ["N", 0.864, 0.9881, 0.9217], ["N", 0.041, 0.1621, 0.7657], ["O", 0.2599, 0.7204, 0.9343], ["N", 0.8898, 0.904, 0.7826], ["O", 0.3234, 0.8196, 0.822], ["O", 0.8354, 0.805, 0.6891], ["O", 0.4974, 0.5283, 0.606], ["O", 0.1533, 0.008, 0.8006], ["P", 0.2792, 0.043, 0.7778], ["O", 0.6364, 0.1941, 0.6925], ["P", 0.994, 0.8909, 0.801], ["O", 0.1552, 0.2758, 0.8119], ["O", 0.7815, 0.0103, 0.7505], ["P", 0.0836, 0.9206, 0.6245], ["Al", 0.7262, 0.135, 0.8192], ["O", 0.4921, 0.217, 0.7292], ["P", 0.4528, 0.8721, 0.8407], ["N", 0.2046, 0.3254, 0.6932], ["Al", 0.3048, 0.1414, 0.9297], ["P", 0.891, 0.6559, 0.9358], ["P", 0.4896, 0.492, 0.8557], ["P", 0.9097, 0.589, 0.8006], ["O", 0.142, 0.884, 0.8644], ["O", 0.5323, 0.8562, 0.7673], ["O", 0.0874, 0.5338, 0.9653], ["O", 0.848, 0.6982, 0.7351], ["P", 0.3015, 0.8696, 0.945], ["O", 0.3547, 0.1406, 0.8786], ["O", 0.8933, 0.333, 0.6496], ["O", 0.4632, 0.7445, 0.8509], ["N", 0.2501, 0.5313, 0.8311], ["O", 0.7084, 0.8687, 0.9636], ["O", 0.6641, 0.3391, 0.9624], ["P", 0.8335, 0.7222, 0.663], ["Al", 0.305, 0.9645, 0.8811], ["P", 0.8734, 0.3201, 0.6206], ["O", 0.5228, 0.4993, 0.9616], ["O", 0.402, 0.5451, 0.6996], ["P", 0.3493, 0.5146, 0.6169], ["O", 0.7496, 0.5593, 0.9229], ["N", 0.4117, 0.412, 0.8277], ["P", 0.923, 0.009, 0.7571], ["O", 0.0164, 0.5668, 0.8159], ["O", 0.6336, 0.6204, 0.8492], ["O", 0.2215, 0.9398, 0.756], ["O", 0.1837, 0.857, 0.9627], ["O", 0.6347, 0.4739, 0.7349], ["Al", 0.3706, 0.4059, 0.6723], ["O", 0.2328, 0.6471, 0.8749], ["P", 0.9266, 0.8235, 0.7173], ["O", 0.1348, 0.6705, 0.6758], ["O", 0.0634, 0.3901, 0.7815], ["P", 0.1083, 0.5673, 0.9346]]}, "definitions": "The barrier for holes is the channel's valence edge less the insulator's, and that for electrons is the insulator's conduction edge less the channel's. By our own rule, the glass's valence edge passes over one filled level for every 20 anions, which in oxides usually puts it 0.2 to 0.7 eV under the highest, and with nitrogen can put it further. Its conduction edge passes over up to as many empty levels that are spread over fewer than ten atoms.", "notes_on_the_results": {"why_null": "Most of this design's stacks have no gap, so charge can cross their interfaces and pin the line-up. The mean barriers are left null, as are those of each stack with no gap."}, "run_times": ["r²SCAN and HSE06 on the channel's crystal (4 atoms): 11 s on 16 vCPUs (Intel Xeon).", "melt, quench and vibrations of the glass with PET-MAD, 6 runs (108 atoms): 1,962 to 2,296 s each on 4 vCPUs (AMD EPYC).", "r²SCAN relaxation of the glass in the DFT code, 6 runs (108 atoms): 320 to 1,311 s each on 16 vCPUs (AMD EPYC, Intel Xeon).", "levels of the glass in the DFT code, once with HSE06 and twice with dielectric-dependent PBE0, 6 runs (108 atoms): 285 to 756 s each on 16 vCPUs (Intel Xeon).", "melt and quench of the insulator on the channel with PET-MAD, 10 runs (300 atoms): 749 to 3,875 s each on 16 vCPUs (AMD EPYC, Intel Xeon).", "r²SCAN relaxation of the stack in the DFT code, 10 runs (390 atoms): 839 to 1,822 s each on 16 vCPUs (Intel Xeon)."]}